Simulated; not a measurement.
{"formula": "Hg7InS6Cl5", "space_group": "P-1", "property": "relaxed structure and formation energy", "method": {"name": "r²SCAN+rVV10", "program": "dft", "known_error": "On compounds with a large volume per atom in our tests, it missed measured formation enthalpies by 0.06 eV per atom and volumes by 1.7% on average. Its competing phases and elements may have used any of our builds. Put on one zero, their energies agreed within 0.13 meV per atom in nine of ten, but about one magnetic run in fifty ended in another state."}, "notes": ["A learned potential took the relaxation's first steps, and DFT finished it. No distortion of lower symmetry was looked for, except any that an order of spins or orbitals brings, so the crystal may be unstable against one.", "The values with spin–orbit coupling rest on a further run, with no atom moved. All the others leave it out.", "The hull is built from a list of measured and predicted phases of these elements, in the same method. Most of those were relaxed by a learned potential and then loosely by DFT, which in a few left the potential's cell as it was.", "A label such as Hg1 counts that element's sites, in the structure's order.", "Our list of phases has no other structure of this formula, so none was compared.", "The gap in r²SCAN+rVV10 is typically 20 to 30% too narrow, by our tests."], "structure": {"cell": {"a": 7.41, "b": 10.382, "c": 13.747, "alpha": 108.74, "beta": 104.99, "gamma": 93.9}, "sites": [["Hg", "1a", 0, 0, 0], ["Hg", "1h", 0.5, 0.5, 0.5], ["Hg", "2i", 0.0277, 0.3893, 0.663], ["Hg", "2i", 0.2147, 0.368, 0.9444], ["Hg", "2i", 0.2887, 0.1239, 0.5617], ["Hg", "2i", 0.3125, 0.7139, 0.9404], ["Hg", "2i", 0.3703, 0.9571, 0.23], ["Hg", "2i", 0.3762, 0.4589, 0.2306], ["In", "2i", 0.1185, 0.8624, 0.6763], ["S", "2i", 0.0432, 0.4995, 0.8512], ["S", "2i", 0.1292, 0.2899, 0.5064], ["S", "2i", 0.1307, 0.8324, 0.0657], ["S", "2i", 0.3609, 0.6249, 0.3924], ["S", "2i", 0.3672, 0.2696, 0.0732], ["S", "2i", 0.396, 0.9311, 0.6015], ["Cl", "2i", 0.0261, 0.9215, 0.3282], ["Cl", "2i", 0.1372, 0.2059, 0.2489], ["Cl", "2i", 0.2611, 0.6454, 0.6687], ["Cl", "2i", 0.3226, 0.9748, 0.8674], ["Cl", "2i", 0.4829, 0.3191, 0.8301]], "relaxed_in": "r²SCAN+rVV10", "before_relaxation": {"source": "a measured one from the Crystallography Open Database", "space_group": "P-1", "cell": {"a": 7.374, "b": 10.452, "c": 13.752, "alpha": 109.41, "beta": 105.26, "gamma": 93.75}, "sites": [["Hg", "1a", 0, 0, 0], ["Hg", "1h", 0.5, 0.5, 0.5], ["Hg", "2i", 0.0148, 0.3855, 0.6596], ["Hg", "2i", 0.2109, 0.3607, 0.9411], ["Hg", "2i", 0.2867, 0.1203, 0.5649], ["Hg", "2i", 0.3077, 0.7033, 0.9374], ["Hg", "2i", 0.3717, 0.9579, 0.2282], ["Hg", "2i", 0.3756, 0.4559, 0.2281], ["In", "2i", 0.1152, 0.8596, 0.675], ["S", "2i", 0.0421, 0.4943, 0.851], ["S", "2i", 0.1317, 0.2855, 0.5098], ["S", "2i", 0.1322, 0.8337, 0.0635], ["S", "2i", 0.3645, 0.6214, 0.3912], ["S", "2i", 0.3704, 0.2683, 0.071], ["S", "2i", 0.3945, 0.9292, 0.6024], ["Cl", "2i", 0.0248, 0.9227, 0.3256], ["Cl", "2i", 0.1414, 0.2077, 0.2518], ["Cl", "2i", 0.2512, 0.6418, 0.6649], ["Cl", "2i", 0.3202, 0.9719, 0.8652], ["Cl", "2i", 0.4873, 0.3219, 0.8307]]}}, "values": {"formation_energy_eV_per_atom": -0.619, "energy_above_hull_meV_per_atom": 0, "cohesive_energy_eV_per_atom": 2.35, "band_gap_eV": 1.86, "gap_is_direct": false, "least_direct_gap_eV": 1.89, "density_g_per_cm3": 6.57, "volume_Å3_per_atom": 25.11, "magnetic_order": "none", "formation_energy_with_spin_orbit_eV_per_atom": -0.622, "band_gap_with_spin_orbit_eV": 1.87, "least_direct_gap_with_spin_orbit_eV": 1.9, "dimensions_of_bonding": 3, "is_polar": false, "nearest_neighbours_Å": {"Hg–S": 2.36, "In–Cl": 2.51, "Hg–Cl": 2.81}, "neighbours": {"Hg1 and Hg2": "2 S at 2.36 Å (180° apart) [2 more S at 3.43 to 3.46 Å]", "Hg3": "3 S (1 at 2.40, 1 at 2.44 and 1 at 2.76 Å, the nearest two 160° apart) and 1 Cl at 3.04 Å [HgS₃Cl, with angles of 81 to 160°; 1 more Cl at 3.27 Å]", "Hg4": "3 S (1 at 2.37, 1 at 2.40 and 1 at 3.13 Å, the nearest two 167° apart) and 1 Cl at 2.81 Å [HgS₃Cl, with angles of 80 to 167°; 1 more S at 3.75 Å]", "Hg5": "2 S at 2.37 Å (170° apart) and 2 Cl at 3.18 and 3.22 Å [HgS₂Cl₂, all to one side, with angles of 82 to 170°; 1 more Cl at 3.44 Å]", "Hg6": "3 S (1 at 2.43, 1 at 2.52 and 1 at 2.61 Å) and 2 Cl at 3.18 and 3.26 Å [1 more Cl at 3.48 Å]", "Hg7": "2 S at 2.37 and 2.38 Å (176° apart) and 4 Cl (2 at 3.07, 1 at 3.18 and 1 at 3.23 Å)", "Hg8": "3 S (1 at 2.37, 1 at 2.39 and 1 at 3.13 Å, the nearest two 172° apart) and 3 Cl (1 at 2.91, 1 at 3.12 and 1 at 3.18 Å)", "In": "4 Cl (1 at 2.51, 2 at 2.54 and 1 at 2.56 Å) and 2 S at 2.62 and 2.68 Å [InCl₄S₂ octahedron, angles 82 to 99°]", "S1": "4 Hg (3 at 2.37 to 2.61 and 1 at 3.13 Å)", "S2 and S6": "2 Hg at 2.37 to 2.40 Å and 1 In at 2.62 to 2.68 Å", "S3": "4 Hg (3 at 2.36 to 2.52 and 1 at 3.13 Å)", "S4": "3 Hg (1 at 2.36, 1 at 2.37 and 1 at 2.76 Å, the nearest two 94° apart)", "S5": "3 Hg (1 at 2.39, 1 at 2.40 and 1 at 2.43 Å)", "Cl1": "1 In at 2.56 Å and 4 Hg at 3.18 to 3.27 Å", "Cl2": "1 In at 2.54 Å and 3 Hg (2 at 3.18 and 1 at 3.24 Å)", "Cl3 and Cl4": "1 In at 2.51 to 2.54 Å and 2 Hg at 3.04 to 3.18 Å", "Cl5": "4 Hg at 2.81 to 3.26 Å"}, "shortest_distances_of_other_pairs_Å": {"Hg–Hg": 3.45, "Hg–In": 3.8}, "lowest_mixture_of_other_formulas": [{"formula": "HgS", "space_group": "P3_221", "share_of_atoms": 0.421, "formation_energy_eV_per_atom": -0.242, "structure_is_from": "the Materials Project"}, {"formula": "Hg3S2Cl2", "space_group": "I2_13", "share_of_atoms": 0.368, "formation_energy_eV_per_atom": -0.562, "structure_is_from": "the Materials Project"}, {"formula": "InCl3", "space_group": "C2/m", "share_of_atoms": 0.21, "formation_energy_eV_per_atom": -1.461, "structure_is_by_analogy": true}], "energy_above_that_mixture_meV_per_atom": -3}, "measured": ["Measured at an unlisted temperature: a = 7.374 Å, b = 10.452 Å, c = 13.752 Å, α = 109.41°, β = 105.26° and γ = 93.75° (Liu et al., Inorganic Chemistry, 2012; COD 4328966). The relaxed volume is 0.4% larger. In the measured cell, the relaxed fractional coordinates put every atom within 0.11 Å of its measured place.", "Measured on Hg7InS6Cl5 (triclinic): band gap 2.54 eV.", "Measured on Hg7InS6Cl5 (triclinic): density 6.597 g/cm³ (calculated from X-ray cell).", "Measured on Hg7InS6Cl5 (triclinic): density 6.597 g/cm³ (X-ray density).", "Measured: volume 25.02 Å³/atom (293 K, diffraction)."], "notes_on_the_results": {"notes": ["Through its 2 to 3 S and 0 to 4 Cl, each Hg shares edges with 0 to 2 Hg and 0 to 2 In, and corners with 4 to 10 Hg (Hg–S/Cl–Hg 88 to 175°) and 0 to 2 In. Through its 2 S and 4 Cl, In shares edges with 4 Hg, and corners with 5 Hg.", "The formation energy is relative to solid Hg, fcc In, orthorhombic S₈ and Cl₂ molecules.", "The relaxed crystal is itself among the listed phases, one from the Materials Project, and the Materials Project or the COD lists a sample in its space group.", "No moments survive from a start with parallel spins.", "The band gap is indirect, from the zone-boundary point k = (0, 0.5, −0.5) to Γ. The least direct gap lies at Γ. Here k is in the reciprocal axes of the conventional cell."]}, "run_times": {"relaxation_and_ground_state": ["The learned potential PET-MAD, first guess at the structure, which DFT may not use (38 atoms): 15 s on 4 vCPUs (AMD EPYC).", "r²SCAN+rVV10 single point, 2 runs (38 atoms, 12 k-points): 15 s and 27 s (spin-polarised) on 16 vCPUs.", "r²SCAN+rVV10 relaxation, 2 runs (38 atoms): 37 s (54 k-points, 2 steps) and 43 s (12 k-points, 8 steps) on 16 vCPUs.", "r²SCAN+rVV10 single point with band energies, 2 runs (38 atoms, 12 k-points): 30 s (bands at 29 k-points) and 41 s (bands at 74 k-points) on 16 vCPUs (AMD EPYC).", "r²SCAN+rVV10+SOC single point with band energies (38 atoms, 12 k-points, bands at 13 k-points): 1.7 min on 16 vCPUs (Intel Xeon).", "Together these used 80 vCPU-minutes."]}}